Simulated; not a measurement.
{"material": "BiAl₀.₂₅Sc₀.₇₅O₃/NaNb₀.₅Sb₀.₅O₃ on SrTiO₃(001)", "family": "junctions of perovskite oxides", "design": {"substrate": "SrTiO3", "face": "001", "first": "BiAl0.25Sc0.75O3", "second": "NaNb0.5Sb0.5O3"}, "junction": "BiAl₀.₂₅Sc₀.₇₅O₃/NaNb₀.₅Sb₀.₅O₃ on SrTiO₃(001)", "structure": "perovskite", "substrate": "SrTiO₃", "face": "(001)", "method": {"program": "dft", "version": "0.2.0 for most permittivities and relaxations of superlattices", "settings": "PAW at 520 eV. Each layer is relaxed in r²SCAN as a strained bulk crystal. Its band edges are those of a dielectric-dependent hybrid, which is PBE0 with its share of exact exchange set once to the inverse of the layer's electronic permittivity in r²SCAN. r²SCAN adds the shifts from a finer k-mesh and from spin–orbit coupling. The potentials at the atoms of an r²SCAN superlattice line up the two layers, whose middles are held while the interfaces relax, and the barriers are the mean of its two interfaces'."}, "check_against_measurements": {"summary": "The barrier for holes was compared with five measured junctions (Schafranek et al., 2011; Treske et al., 2015; Baniecki et al., 2017; Kim et al., 2019; Hoffmann et al., 2026), which are too few for a verdict. Two of the five are photoemission values that their authors think 0.3 and 0.4 eV too small, and two more junctions were left out since laboratories disagree. Its mean error was 0.58 eV in a value, more than the measured values' mean size of 0.34 eV, and 0.43 eV in a change between two junctions, which beats predicting no change (0.73 eV) only through one of the five. Two barriers calculated as 1.1 eV were measured as 0.16 and 0.30 eV, and one calculated as −0.54 eV as 0.15 eV. HSE06, which hadn't been chosen beforehand, did better on the same five, with 0.37 eV in a value and 0.16 eV in a change. The barrier for electrons did worse than predicting no change, with a mean error of 1.2 eV on six junctions, whose values were derived from valence offsets and gaps, or from tunnelling fits that their authors call underestimates (Kim et al., 2017 and 2019; Cho et al., 2021). Alloys and the gaps are unchecked.", "properties": {"barrier for holes": {"bar": "missed, with too few cases, an error in a change of 0.43 eV, against a bar of 0.35 and 0.73 for predicting no change, and an error in a value of 0.58 eV, against a bar of 0.17", "least_change_taken_as_resolved": "0.75 eV"}}, "failed": {"barrier for electrons": "an error in a change of 0.83 eV, against a bar of 0.13 and 0.27 for predicting no change"}}, "warnings": "An alloy is one small ordered cell, the interfaces are undoped, and the atoms don't vibrate. Whether a layer could be grown, or would relax its strain, separate or take another structure, is untested. Each bulk layer keeps a centre of inversion, so a ferroelectric is calculated unpolarised. The superlattice's free planes can polarise. In five junctions with a titanate, barring their moves in the plane changed the r²SCAN line-up by up to 0.05 eV. Relaxed in the DFT code's r²SCAN, eleven alloys' lattice constants lay from 0.1% below to 0.8% above the interpolated ones, so an alloy's strains can be out by that much. Two B cations in equal amounts are in rock-salt order, whose gap may be far from a random alloy's. The layers share an AO plane at one interface and a BO₂ plane at the other, and the barriers are the mean of the two. Those planes leave no charge even where the cations' valences differ, so any electron gas is left out.", "definitions": "The barrier for electrons is the second layer's conduction edge less the first's, and that for holes is the first's valence edge less the second's. Of the four methods, the last is the result, and the only one that the check against measurements speaks of. The substrate only sets the lattice in the plane. Strain is positive under tension, against a lattice that in an alloy is interpolated linearly between calculated ones.", "barriers_from_the_first_layer_into_the_second_eV": {"r²SCAN": {"electrons": -0.907, "holes": 0.813}, "HSE06": {"electrons": -0.832, "holes": 1.101}, "dielectric-dependent hybrid": {"electrons": -0.644, "holes": 1.386}, "that hybrid with spin–orbit coupling": {"electrons": -0.073, "holes": 1.355}}, "calculated_alignment": "between straddling and staggered, as one barrier is under 0.1 eV", "layers": [{"material": "BiAl₀.₂₅Sc₀.₇₅O₃", "is_an_ordered_model_of_an_alloy": true, "strains_along_the_cell_vectors_in_the_plane_percent": [-1.53, -1.53], "principal_strains_in_the_plane_percent": [-1.53, -1.53], "strain_along_the_growth_percent": 1.58, "mean_bonds_A": {"Al–O": 1.95, "Sc–O": 2.095}, "mean_B_O_B_angles_degrees": {"in the plane": 146.3, "across the plane": 148.6}, "electronic_permittivity_r2scan": 6.11, "share_of_exact_exchange": 0.164, "orbitals_of_the_edges_r2scan": {"valence": {"O 2s": 0.006, "O 2p": 0.805, "Sc 4s": 0.005, "Sc 3d": 0.016, "Bi 6s": 0.157, "Bi 6p": 0.009}, "conduction": {"O 2s": 0.132, "O 2p": 0.142, "Sc 4s": 0.008, "Sc 3d": 0.157, "Bi 6p": 0.556}}, "gap_eV": {"r²SCAN": 3.216, "HSE06": 3.863, "dielectric-dependent hybrid": 3.949, "that hybrid with spin–orbit coupling": 3.411}, "structure_before_relaxing_A": {"symbols": ["O", "O", "O", "O", "O", "O", "O", "O", "O", "O", "O", "O", "Al", "Sc", "Sc", "Sc", "Bi", "Bi", "Bi", "Bi"], "cell": [[5.524, 0.0, 0.0], [0.0, 5.524, 0.0], [0.0, 0.0, 8.007883]], "positions": [[1.2429, 1.5191, -0.20019], [4.0049, 1.2429, 0.20019], [1.5191, 4.2811, -0.20019], [4.2811, 4.0049, 0.20019], [0.276209, 0.0, 2.001971], [2.485791, 2.762, 2.001971], [1.2429, 1.5191, 4.204132], [4.0049, 1.2429, 3.803751], [1.5191, 4.2811, 4.204132], [4.2811, 4.0049, 3.803751], [-0.276209, 0.0, 6.005912], [3.038209, 2.762, 6.005912], [0.0, 0.0, 0.0], [2.762, 2.762, 0.0], [0.0, 0.0, 4.003941], [2.762, 2.762, 4.003941], [2.762, 0.0, 2.001971], [0.0, 2.762, 2.001971], [2.762, 0.0, 6.005912], [0.0, 2.762, 6.005912]]}, "structure_after_relaxing_A": {"symbols": ["O", "O", "O", "O", "O", "O", "O", "O", "O", "O", "O", "O", "Al", "Sc", "Sc", "Sc", "Bi", "Bi", "Bi", "Bi"], "cell": [[5.524, 0.0, 0.0], [0.0, 5.524, 0.0], [0.006441, -0.007114, 8.059178]], "positions": [[1.032216, 1.573348, 7.69623], [3.955299, 1.072652, 0.400566], [1.575143, 4.444234, 7.658613], [4.498226, 3.943538, 0.362948], [0.545267, 0.133527, 1.908484], [2.204282, 2.882708, 1.997671], [1.03955, 1.705474, 4.466692], [3.791584, 1.031686, 3.603299], [1.738858, 4.485201, 4.455879], [4.490891, 3.811413, 3.592487], [4.985175, -0.140641, 6.150694], [3.32616, 2.634179, 6.061507], [0.0, 0.0, 0.0], [2.762, 2.762, 0.0], [0.003221, -0.003557, 4.029589], [2.765221, 2.758443, 4.029589], [2.821538, -0.188702, 1.977989], [-0.036983, 2.54461, 1.945373], [2.708904, 0.181589, 6.081189], [0.043425, 2.972277, 6.113805]]}}, {"material": "NaNb₀.₅Sb₀.₅O₃", "is_an_ordered_model_of_an_alloy": true, "strains_along_the_cell_vectors_in_the_plane_percent": [1.19, 1.19], "principal_strains_in_the_plane_percent": [1.19, 1.19], "strain_along_the_growth_percent": -0.12, "mean_bonds_A": {"Nb–O": 1.985, "Sb–O": 1.98}, "mean_B_O_B_angles_degrees": {"in the plane": 158.3, "across the plane": 156.0}, "electronic_permittivity_r2scan": 4.36, "share_of_exact_exchange": 0.229, "orbitals_of_the_edges_r2scan": {"valence": {"O 2p": 0.997}, "conduction": {"O 2s": 0.138, "O 2p": 0.154, "Nb 5s": 0.005, "Nb 4d": 0.447, "Sb 5s": 0.254}}, "gap_eV": {"r²SCAN": 3.123, "HSE06": 4.131, "dielectric-dependent hybrid": 4.691, "that hybrid with spin–orbit coupling": 4.694}, "structure_before_relaxing_A": {"symbols": ["O", "O", "O", "O", "O", "O", "O", "O", "O", "O", "O", "O", "Nb", "Sb", "Sb", "Nb", "Na", "Na", "Na", "Na"], "cell": [[5.524, 0.0, 0.0], [0.0, 5.524, 0.0], [0.0, 0.0, 7.665367]], "positions": [[1.2429, 1.5191, -0.191639], [4.0049, 1.2429, 0.191639], [1.5191, 4.2811, -0.191639], [4.2811, 4.0049, 0.191639], [0.276193, 0.0, 1.916342], [2.485807, 2.762, 1.916342], [1.2429, 1.5191, 4.024322], [4.0049, 1.2429, 3.641045], [1.5191, 4.2811, 4.024322], [4.2811, 4.0049, 3.641045], [-0.276193, 0.0, 5.749025], [3.038193, 2.762, 5.749025], [0.0, 0.0, 0.0], [2.762, 2.762, 0.0], [0.0, 0.0, 3.832684], [2.762, 2.762, 3.832684], [2.762, 0.0, 1.916342], [0.0, 2.762, 1.916342], [2.762, 0.0, 5.749025], [0.0, 2.762, 5.749025]]}, "structure_after_relaxing_A": {"symbols": ["O", "O", "O", "O", "O", "O", "O", "O", "O", "O", "O", "O", "Nb", "Sb", "Sb", "Nb", "Na", "Na", "Na", "Na"], "cell": [[5.524, 0.0, 0.0], [0.0, 5.524, 0.0], [-0.001719, 0.0, 7.710626]], "positions": [[1.209286, 1.550516, 7.421784], [3.968734, 1.211914, 0.284178], [1.553547, 4.312086, 7.426448], [4.312995, 3.973484, 0.288842], [0.403783, 0.068134, 1.931115], [2.357358, 2.830134, 1.924198], [1.205874, 1.550086, 4.139491], [3.972145, 1.211484, 3.566471], [1.550135, 4.312516, 4.144155], [4.316407, 3.973914, 3.571135], [5.118498, -0.068134, 5.779511], [3.164923, 2.693866, 5.786428], [-0.0, 0.0, -0.0], [2.762, 2.762, -0.0], [-0.00086, 0.0, 3.855313], [2.76114, 2.762, 3.855313], [2.790526, -0.127653, 1.925446], [-0.029385, 2.634347, 1.929867], [2.731755, 0.127653, 5.78518], [0.027666, 2.889653, 5.78076]]}}], "superlattice": {"thicknesses_A": {"BiAl₀.₂₅Sc₀.₇₅O₃": 22.2, "NaNb₀.₅Sb₀.₅O₃": 25.1}, "atoms_held": [1, 3, 6, 8, 11, 14, 17, 20, 23, 26, 29, 31, 34, 36, 39, 42, 45, 48, 51, 53, 56, 59, 63, 66, 70, 73, 76, 79, 82, 85, 89, 92, 95, 98, 102, 105, 108, 111, 115, 118], "structure_before_relaxing_A": {"symbols": ["O", "O", "O", "O", "O", "O", "O", "O", "O", "O", "O", "O", "O", "O", "O", "O", "O", "O", "O", "O", "O", "O", "O", "O", "O", "O", "O", "O", "O", "O", "O", "O", "O", "Al", "Al", "Al", "Sc", "Sc", "Sc", "Sc", "Sc", "Sc", "Sc", "Sc", "Bi", "Bi", "Bi", "Bi", "Bi", "Bi", "Bi", "Bi", "Bi", "Bi", "Bi", "O", "O", "O", "O", "O", "O", "O", "O", "O", "O", "O", "O", "O", "O", "O", "O", "O", "O", "O", "O", "O", "O", "O", "O", "O", "O", "O", "O", "O", "O", "O", "O", "O", "O", "O", "O", "O", "O", "O", "Nb", "Nb", "Nb", "Sb", "Sb", "Sb", "Sb", "Sb", "Sb", "Sb", "Nb", "Nb", "Nb", "Na", "Na", "Na", "Na", "Na", "Na", "Na", "Na", "Na", "Na", "Na", "Na", "Na"], "cell": [[5.524, 0.0, 0.0], [0.0, 5.524, 0.0], [0.012126, -0.019563, 47.222274]], "positions": [[1.037901, 1.560898, 46.859326], [1.032216, 1.573348, 7.69623], [1.038657, 1.566234, 15.755408], [3.96174, 1.065538, 8.459744], [3.968181, 1.058424, 16.518922], [1.580828, 4.431784, 46.821709], [1.575143, 4.444234, 7.658613], [1.581584, 4.43712, 15.717791], [4.504667, 3.936424, 8.422126], [4.511108, 3.92931, 16.481304], [0.545267, 0.133527, 1.908484], [0.551708, 0.126413, 9.967662], [0.558149, 0.119299, 18.02684], [2.204282, 2.882708, 1.997671], [2.210723, 2.875594, 10.056849], [2.217164, 2.86848, 18.116027], [1.03955, 1.705474, 4.466692], [1.045991, 1.69836, 12.52587], [1.052432, 1.691246, 20.585048], [3.791584, 1.031686, 3.603299], [3.798025, 1.024572, 11.662477], [3.804466, 1.017458, 19.721655], [1.738858, 4.485201, 4.455879], [1.745299, 4.478087, 12.515057], [1.75174, 4.470973, 20.574235], [4.490891, 3.811413, 3.592487], [4.497332, 3.804299, 11.651665], [4.503773, 3.797185, 19.710843], [4.985175, 5.383359, 6.150694], [4.991616, 5.376245, 14.209872], [3.32616, 2.634179, 6.061507], [3.332601, 2.627065, 14.120685], [3.339042, 2.619951, 22.179863], [-0.0, -0.0, -0.0], [0.006441, 5.516886, 8.059178], [0.012882, 5.509772, 16.118356], [2.768441, 2.754886, 8.059178], [2.774882, 2.747772, 16.118356], [0.003221, 5.520443, 4.029589], [0.009662, 5.513329, 12.088767], [0.016103, 5.506215, 20.147945], [2.765221, 2.758443, 4.029589], [2.771662, 2.751329, 12.088767], [2.778103, 2.744215, 20.147945], [2.821538, 5.335298, 1.977989], [2.827979, 5.328184, 10.037167], [2.83442, 5.32107, 18.096345], [5.487017, 2.54461, 1.945373], [5.493458, 2.537496, 10.004551], [5.499899, 2.530382, 18.063729], [2.708904, 0.181589, 6.081189], [2.715345, 0.174475, 14.140367], [0.043425, 2.972277, 6.113805], [0.049866, 2.965163, 14.172983], [0.056307, 2.958049, 22.232161], [1.228288, 1.530952, 23.801554], [1.226569, 1.530952, 31.51218], [1.22485, 1.530952, 39.222806], [3.986017, 1.19235, 24.374574], [3.984298, 1.19235, 32.0852], [3.982579, 1.19235, 39.795826], [3.968734, 1.211914, 0.284178], [1.572549, 4.292522, 23.806218], [1.57083, 4.292522, 31.516844], [1.569111, 4.292522, 39.22747], [4.330278, 3.95392, 24.379238], [4.328559, 3.95392, 32.089864], [4.32684, 3.95392, 39.80049], [4.312995, 3.973484, 0.288842], [0.421066, 0.048571, 26.021511], [0.419347, 0.048571, 33.732137], [0.417628, 0.048571, 41.442763], [2.374641, 2.81057, 26.014594], [2.372922, 2.810571, 33.72522], [2.371203, 2.810571, 41.435846], [1.223157, 1.530522, 28.229887], [1.221438, 1.530522, 35.940513], [1.219719, 1.530522, 43.651139], [3.989428, 1.19192, 27.656867], [3.987709, 1.19192, 35.367493], [3.98599, 1.19192, 43.078119], [1.567418, 4.292952, 28.234551], [1.565699, 4.292952, 35.945177], [1.56398, 4.292952, 43.655803], [4.33369, 3.954351, 27.661531], [4.331971, 3.954351, 35.372157], [4.330252, 3.954351, 43.082783], [5.1375, 5.436302, 22.159281], [5.135781, 5.436303, 29.869907], [5.134062, 5.436302, 37.580533], [5.132343, 5.436302, 45.291159], [3.182206, 2.674302, 29.876824], [3.180487, 2.674302, 37.58745], [3.178768, 2.674302, 45.298076], [0.017283, 5.504436, 24.090396], [0.015564, 5.504437, 31.801022], [0.013845, 5.504437, 39.511648], [2.779283, 2.742436, 24.090396], [2.777564, 2.742436, 31.801022], [2.775845, 2.742436, 39.511648], [2.762, 2.762, -0.0], [0.016423, 5.504437, 27.945709], [0.014704, 5.504437, 35.656335], [0.012985, 5.504437, 43.366961], [2.778423, 2.742436, 27.945709], [2.776704, 2.742436, 35.656335], [2.774985, 2.742436, 43.366961], [2.807809, 5.376784, 26.015842], [2.80609, 5.376784, 33.726468], [2.804371, 5.376784, 41.437094], [5.511898, 2.614784, 26.020263], [5.510179, 2.614784, 33.730889], [5.50846, 2.614784, 41.441515], [2.750757, 0.10809, 22.16495], [2.749038, 0.10809, 29.875576], [2.747319, 0.10809, 37.586202], [2.7456, 0.10809, 45.296828], [0.044949, 2.870089, 29.871156], [0.04323, 2.870089, 37.581782], [0.041511, 2.870089, 45.292408]]}, "structure_after_relaxing_A": {"symbols": ["O", "O", "O", "O", "O", "O", "O", "O", "O", "O", "O", "O", "O", "O", "O", "O", "O", "O", "O", "O", "O", "O", "O", "O", "O", "O", "O", "O", "O", "O", "O", "O", "O", "Al", "Al", "Al", "Sc", "Sc", "Sc", "Sc", "Sc", "Sc", "Sc", "Sc", "Bi", "Bi", "Bi", "Bi", "Bi", "Bi", "Bi", "Bi", "Bi", "Bi", "Bi", "O", "O", "O", "O", "O", "O", "O", "O", "O", "O", "O", "O", "O", "O", "O", "O", "O", "O", "O", "O", "O", "O", "O", "O", "O", "O", "O", "O", "O", "O", "O", "O", "O", "O", "O", "O", "O", "O", "O", "Nb", "Nb", "Nb", "Sb", "Sb", "Sb", "Sb", "Sb", "Sb", "Sb", "Nb", "Nb", "Nb", "Na", "Na", "Na", "Na", "Na", "Na", "Na", "Na", "Na", "Na", "Na", "Na", "Na"], "cell": [[5.524, 0.0, 0.0], [0.0, 5.524, 0.0], [0.012126, -0.019563, 47.222274]], "positions": [[1.075821, 1.672172, 46.994534], [1.032216, 1.573348, 7.69623], [1.014307, 1.577058, 15.762797], [3.96174, 1.065538, 8.459744], [3.936015, 1.048608, 16.487786], [1.673561, 4.457249, 46.989525], [1.575143, 4.444234, 7.658613], [1.564959, 4.44174, 15.71108], [4.504667, 3.936424, 8.422126], [4.471868, 3.956821, 16.470287], [0.43808, 0.153387, 1.852013], [0.551708, 0.126413, 9.967662], [0.531163, 0.145758, 17.990419], [2.277516, 2.884347, 1.919985], [2.210723, 2.875594, 10.056849], [2.247043, 2.835863, 18.106632], [1.037954, 1.72367, 4.40144], [1.045991, 1.69836, 12.52587], [0.987985, 1.711793, 20.339547], [3.846186, 1.101211, 3.533145], [3.798025, 1.024572, 11.662477], [3.823954, 1.017647, 19.60515], [1.732139, 4.497061, 4.433693], [1.745299, 4.478087, 12.515057], [1.598, 4.334778, 20.625602], [4.469046, 3.83738, 3.621984], [4.497332, 3.804299, 11.651665], [4.533809, 3.723836, 19.916932], [4.981448, 5.383187, 6.14268], [4.991616, 5.376245, 14.209872], [3.316103, 2.635505, 6.048683], [3.332601, 2.627065, 14.120685], [3.21787, 2.534775, 22.211811], [0.109681, -0.000635, -0.095273], [0.006441, 5.516886, 8.059178], [-0.007448, 5.501676, 16.090193], [2.768441, 2.754886, 8.059178], [2.78719, 2.770756, 16.117568], [-0.012817, 5.520514, 4.002379], [0.009662, 5.513329, 12.088767], [0.018364, 5.507081, 20.116845], [2.777383, 2.774057, 4.019273], [2.771662, 2.751329, 12.088767], [2.77192, 2.714188, 20.164471], [2.807928, 5.361012, 1.904316], [2.827979, 5.328184, 10.037167], [2.839733, 5.354616, 18.027833], [5.437194, 2.480678, 1.923402], [5.493458, 2.537496, 10.004551], [5.559893, 2.453951, 18.099856], [2.696355, 0.171887, 6.083481], [2.715345, 0.174475, 14.140367], [0.034786, 2.976086, 6.076828], [0.049866, 2.965163, 14.172983], [0.123054, 3.0575, 21.883473], [1.258091, 1.488244, 23.827189], [1.226569, 1.530952, 31.51218], [1.220212, 1.532919, 39.243922], [4.01184, 1.183289, 24.484872], [3.984298, 1.19235, 32.0852], [3.975191, 1.188052, 39.801094], [3.90983, 1.24933, 0.413987], [1.569536, 4.2424, 23.75961], [1.57083, 4.292522, 31.516844], [1.573245, 4.296143, 39.246831], [4.344755, 3.931074, 24.435415], [4.328559, 3.95392, 32.089864], [4.328911, 3.94521, 39.805438], [4.306095, 4.009324, 0.400527], [0.461157, 0.010286, 26.052217], [0.419347, 0.048571, 33.732137], [0.379297, 0.037869, 41.478927], [2.365614, 2.814065, 26.028274], [2.372922, 2.810571, 33.72522], [2.384243, 2.80581, 41.440419], [1.237462, 1.517449, 28.24612], [1.221438, 1.530522, 35.940513], [1.214808, 1.543095, 43.6551], [4.006933, 1.192143, 27.660849], [3.987709, 1.19192, 35.367493], [3.974087, 1.179115, 43.119557], [1.57173, 4.275429, 28.266797], [1.565699, 4.292952, 35.945177], [1.583064, 4.294502, 43.662317], [4.332612, 3.952789, 27.67643], [4.331971, 3.954351, 35.372157], [4.336283, 3.940247, 43.128298], [5.094933, 5.410798, 22.225965], [5.132152, 5.433943, 29.875217], [5.134062, 5.436302, 37.580533], [5.145464, 5.411736, 45.366066], [3.194776, 2.662951, 29.884105], [3.180487, 2.674302, 37.58745], [3.188269, 2.64399, 45.310141], [-0.011924, 5.524629, 24.123166], [0.015564, 5.504437, 31.801022], [0.011146, 5.502092, 39.539721], [2.805299, 2.727354, 24.115864], [2.777564, 2.742436, 31.801022], [2.776624, 2.741347, 39.508244], [2.68857, 2.80401, -0.05939], [0.027509, 5.493953, 27.960215], [0.014704, 5.504437, 35.656335], [0.007902, 5.502844, 43.451579], [2.785988, 2.73269, 27.961228], [2.776704, 2.742436, 35.656335], [2.767665, 2.741647, 43.352164], [2.814761, 5.351727, 26.073881], [2.80609, 5.376784, 33.726468], [2.796738, 5.385149, 41.456608], [5.52546, 2.622531, 26.073712], [5.510179, 2.614784, 33.730889], [5.506397, 2.610311, 41.463667], [2.740917, 0.118497, 22.145047], [2.752984, 0.104439, 29.891051], [2.747319, 0.10809, 37.586202], [2.806738, 0.111601, 45.257898], [0.051237, 2.865734, 29.881361], [0.04323, 2.870089, 37.581782], [-0.003067, 2.889864, 45.260572]]}}, "run_times": ["r²SCAN relaxation of a strained layer in the DFT code, 4 runs (20 atoms): 44 to 138 s each on 16 vCPUs (AMD EPYC, Intel Xeon).", "r²SCAN bands and permittivity of a strained layer in the DFT code, 2 runs (20 atoms): 102 to 383 s each on 16 vCPUs (Intel Xeon).", "r²SCAN, HSE06, dielectric-dependent hybrid and spin–orbit levels of a strained layer in the DFT code, 2 runs (20 atoms): 133 to 152 s each on 16 vCPUs (AMD EPYC, Intel Xeon).", "r²SCAN relaxation of the superlattice (120 atoms): 218 s on 16 vCPUs (Intel Xeon)."]}